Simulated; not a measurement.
{"material": "amorphous SiO₂/largely crystalline HfO₂ with an oxide layer of 50% Dy and 50% La, at 3.6×10¹⁴ cations/cm²", "family": "thinner and thicker dipole layers between amorphous silica and largely crystalline hafnia", "design": {"dopant": "La", "codopant": "Dy", "share": 50, "cations": 4}, "added_cations_1e14_per_cm2": {"Dy": 1.81, "La": 1.81}, "method": "Learned potentials made this structure. NEP89 quenched the two films, and PET-MAD relaxed them, and then, with every mass set to 25 u, melted the middle of the stack at 5000 K, held it at 3200 K for 4.5 ps, cooled it to 1400 K in 9 ps and then to 100 K, and relaxed it. r²SCAN in our DFT code at 500 eV (PAW, Γ point, dipole correction) then relaxed it for up to 12 steps, towards 0.12 eV/Å. Atoms tagged 0 stayed where the potentials put them, and those tagged 2 moved as one body. The undoped stacks' and crystalline oxides' values were calculated beforehand in our DFT code, with the same PAW files. A threshold shift is the vacuum step of a blank, which is the same stack with a layer of HfO₂, less this stack's. The learned potential is poor for open 4f shells, so it melted Y in place of Dy, and only the DFT relaxation tells the two apart. There Dy is trivalent, with its 4f electrons held in the core, so their levels are left out of the gap. The blank's layer has as many cations as this one. What HSE06 adds to the blank is taken from a blank with eight. No cell was tested for whether bonds still join the silica to the hafnia.", "check_against_measurements": "At this dose the method failed its check. With La, Al and Y, mean shifts from the blank were 0.165 V off, where predicting no shift gives 0.166, though the three came out in the measured order. From the stack with no layer, which wasn't the check's zero, they were 0.05 V off. The measured values were interpolated or scaled from other doses, and the other elements and quantities are unchecked at this one. Measured with Dy alone, in other stacks: about −0.25 V from a 1 nm cap, of which an unknown share reached the interface (Van Elshocht et al., Journal of Vacuum Science and Technology B 27, 209, 2009). Measured with La alone, in other stacks: −55 mV for each 10¹⁴/cm² (Suarez-Segovia et al., IEEE Electron Device Letters), and −0.35 V from a cap of unknown dose (Sato et al., VLSI Symposium 2008).", "limits": "There is no silicon channel, gate metal or fixed charge, and the layer was put at the interface by hand. The potentials have no explicit long-range electrostatics. PET-MAD's energies favour large dipoles more than r²SCAN's do, so it probably exaggerates differences between layers. The slab's free faces can set its gap. The melt's height is fixed by an assumed volume for each oxide, which the added thickness mostly repeats.", "note": "This is one small glass. Its step scatters from glass to glass by 0.6 to 1.2 V, depending on the layer, so only the mean of many is a prediction. A state's shares are as our DFT code divides it among the atoms, and another division would give other shares.", "caution": "Some of these results are doubtful; see the notes after them.", "zero_of_the_shifts": "The blank only adds HfO₂ to HfO₂, which should shift nothing, yet its vacuum step lies 0.21 ± 0.05 V from that of the stack with no layer, for an unknown cause. So the zero of these shifts is unsure by about that much, and those from the blank were mostly more negative than the measured ones.", "threshold_shift_of_all_cells_V": {"mean": -0.312, "standard_error": 0.072, "cells": 128, "mean_from_the_stack_with_no_layer": -0.099}, "r2SCAN": {"vacuum_step_hafnia_less_silica_eV": -1.767, "slab_gap_eV": 3.798, "highest_filled_state_shares": {"O": 0.94, "Si": 0.03, "Hf": 0.0, "Dy": 0.02, "La": 0.0}, "lowest_empty_state_shares": {"O": 0.4, "Si": 0.0, "Hf": 0.6, "Dy": 0.0, "La": 0.0}, "threshold_shift_V": 1.09, "largest_force_left_eV_per_angstrom": 0.842, "dopants": {"Dy": {"effective_coordination_number": 5.3, "oxygen_bond_angstrom": 2.248, "share_of_its_oxygens_on_Si": 0.42, "share_of_its_oxygens_on_Hf": 0.75}, "La": {"effective_coordination_number": 4.8, "oxygen_bond_angstrom": 2.389, "share_of_its_oxygens_on_Si": 0.58, "share_of_its_oxygens_on_Hf": 0.58}}, "Si_O_Si_bridges": 44, "oxygens_on_one_Si": 9, "O_O_bonds": 0}, "structure_from_the_learned_potentials": {"cell_angstrom": [10.5, 10.5, 28.0], "elements": "O Si O Si O O O O O O Si O Si O O O O Si O Si O O O Si O O Si O O O O Si Si Si O O Si O Si O O O O O O O Si Si Si O Si O Si Si O Si O O O O Si O Si Si O O O O O O Si O O Hf O O O O O O O Hf O O Hf O O Hf Hf Hf Hf O O O O O Hf O O O O O Hf O Hf Hf Hf O Hf O Hf Hf O O O Hf O Hf Hf O O O O Hf O O O O O O Hf O O Hf O O Hf O O Hf Hf O O O O Dy Dy O O O O O La La", "tags": "1000110001011011010110111001100111110001110011100010011110000100000001001121121222111222111222112121122121211221121121122122122221122211211222111111111111", "positions_angstrom": [[1.818, 2.783, 10.404], [8.499, 0.38, 6.467], [6.005, 5.307, 8.059], [9.253, 5.872, 7.002], [6.905, 1.692, 12.249], [6.693, 3.56, 10.175], [2.183, 1.842, 8.247], [8.112, 10.235, 7.91], [0.698, 2.908, 6.327], [6.052, 9.052, 9.306], [9.8, 2.844, 7.174], [9.63, 6.314, 10.968], [1.039, 1.772, 9.381], [5.594, 0.103, 7.44], [0.834, 9.484, 14.77], [8.997, 0.47, 11.478], [1.512, 9.627, 7.916], [6.254, 8.37, 10.749], [10.091, 1.973, 8.511], [8.929, 7.294, 9.865], [4.194, 4.127, 9.615], [7.318, 10.379, 5.455], [6.903, 0.91, 9.821], [3.37, 3.274, 10.795], [6.874, 9.528, 11.745], [7.854, 5.862, 6.169], [1.434, 7.113, 6.152], [8.474, 6.641, 13.562], [2.805, 8.454, 9.862], [1.994, 0.681, 5.887], [9.397, 4.352, 7.54], [9.692, 6.208, 12.584], [10.207, 9.968, 10.984], [1.318, 8.538, 13.466], [10.115, 4.652, 12.919], [2.673, 6.432, 11.581], [5.011, 2.874, 6.252], [5.503, 6.865, 5.951], [4.252, 7.87, 5.959], [7.394, 7.264, 10.424], [0.442, 7.081, 13.182], [0.762, 0.407, 10.223], [9.069, 6.907, 8.265], [4.816, 9.271, 5.243], [9.612, 8.771, 10.061], [3.108, 3.852, 12.25], [6.011, 2.906, 11.553], [2.5, 8.381, 8.308], [2.096, 2.129, 6.643], [8.59, 2.023, 6.444], [3.231, 7.876, 11.326], [5.71, 4.23, 5.671], [5.738, 3.947, 8.935], [9.961, 3.804, 14.342], [8.693, 4.463, 15.183], [7.391, 0.497, 11.301], [0.146, 9.45, 12.456], [1.685, 7.072, 7.772], [0.053, 6.23, 6.034], [9.991, 10.393, 6.161], [1.025, 9.971, 6.386], [4.599, 2.189, 11.125], [6.66, 10.376, 8.622], [6.28, 5.552, 6.458], [3.852, 8.416, 7.426], [5.303, 1.534, 5.37], [3.381, 3.003, 6.218], [5.571, 2.79, 7.796], [1.128, 8.597, 5.558], [8.231, 0.181, 19.085], [5.718, 0.02, 5.817], [2.946, 6.941, 5.467], [9.701, 0.239, 16.931], [8.073, 9.394, 17.442], [6.462, 9.318, 20.937], [4.307, 5.559, 14.621], [0.903, 4.228, 15.043], [6.459, 4.072, 20.938], [6.706, 3.175, 16.874], [8.212, 3.746, 22.749], [8.211, 8.997, 22.75], [4.709, 5.186, 21.232], [1.171, 5.425, 19.039], [3.109, 0.382, 16.948], [9.834, 1.442, 18.59], [9.96, 9.32, 20.933], [1.218, 1.303, 22.696], [8.21, 10.434, 21.223], [1.178, 4.414, 17.073], [3.152, 1.528, 18.64], [8.358, 4.128, 17.422], [9.963, 1.345, 20.742], [4.712, 1.303, 22.696], [2.958, 4.073, 20.939], [9.738, 2.238, 14.176], [9.835, 8.104, 16.927], [4.712, 10.433, 21.224], [8.19, 2.713, 18.925], [1.208, 3.743, 22.757], [4.778, 0.123, 19.048], [4.741, 2.71, 18.731], [6.461, 6.596, 20.747], [2.96, 7.849, 22.328], [8.188, 5.391, 19.065], [2.96, 2.596, 22.324], [8.713, 6.876, 15.576], [9.961, 2.599, 22.324], [3.401, 8.24, 17.408], [3.799, 7.194, 15.58], [1.206, 8.996, 22.751], [1.21, 5.184, 21.231], [10.03, 6.928, 18.66], [8.29, 7.956, 18.922], [2.963, 1.35, 20.736], [1.199, 8.032, 18.772], [2.831, 6.744, 18.66], [4.706, 3.744, 22.752], [6.59, 6.715, 18.642], [4.831, 9.782, 16.991], [9.964, 4.068, 20.938], [8.203, 1.306, 22.694], [10.08, 3.048, 17.341], [1.217, 6.556, 22.7], [1.209, 10.436, 21.223], [4.848, 8.814, 15.279], [2.965, 6.599, 20.744], [2.959, 9.324, 20.942], [9.96, 6.595, 20.747], [8.212, 6.555, 22.702], [7.197, 6.056, 16.663], [6.416, 1.749, 18.552], [6.459, 1.346, 20.738], [4.712, 8.993, 22.75], [6.461, 7.847, 22.328], [2.656, 5.822, 16.87], [9.91, 5.671, 17.034], [9.961, 7.852, 22.326], [4.734, 5.961, 18.98], [6.572, 0.395, 16.981], [6.458, 2.598, 22.322], [8.212, 5.185, 21.229], [4.711, 6.553, 22.706], [7.997, 8.756, 15.447], [1.158, 0.455, 18.972], [2.277, 7.508, 14.512], [2.289, 5.352, 13.341], [1.236, 9.536, 17.066], [6.034, 4.015, 12.686], [6.16, 8.418, 17.757], [4.878, 7.867, 11.376], [2.149, 2.965, 17.818], [2.576, 8.884, 12.444], [6.158, 4.274, 14.813], [9.323, 0.07, 14.271]]}, "structure_after_r2SCAN": {"cell_angstrom": [10.5, 10.5, 28.0], "elements": "O Si O Si O O O O O O Si O Si O O O O Si O Si O O O Si O O Si O O O O Si Si Si O O Si O Si O O O O O O O Si Si Si O Si O Si Si O Si O O O O Si O Si Si O O O O O O Si O O Hf O O O O O O O Hf O O Hf O O Hf Hf Hf Hf O O O O O Hf O O O O O Hf O Hf Hf Hf O Hf O Hf Hf O O O Hf O Hf Hf O O O O Hf O O O O O O Hf O O Hf O O Hf O O Hf Hf O O O O Dy Dy O O O O O La La", "tags": "1000110001011011010110111001100111110001110011100010011110000100000001001121121222111222111222112121122121211221121121122122122221122211211222111111111111", "positions_angstrom": [[1.794, 2.844, 10.37], [8.499, 0.38, 6.467], [6.005, 5.307, 8.059], [9.253, 5.872, 7.002], [6.904, 1.713, 12.238], [6.653, 3.579, 10.213], [2.183, 1.842, 8.247], [8.112, 10.235, 7.91], [0.698, 2.908, 6.327], [6.126, 9.002, 9.273], [9.8, 2.844, 7.174], [9.905, 6.594, 10.988], [1.037, 1.812, 9.366], [5.594, 0.103, 7.44], [1.312, 9.922, 14.609], [9.028, 0.501, 11.5], [1.512, 9.627, 7.916], [6.339, 8.35, 10.726], [10.091, 1.973, 8.511], [9.016, 7.372, 9.852], [4.176, 4.134, 9.551], [7.318, 10.379, 5.455], [6.901, 0.9, 9.831], [3.35, 3.304, 10.728], [6.91, 9.526, 11.717], [7.854, 5.862, 6.169], [1.434, 7.113, 6.152], [8.638, 6.605, 13.488], [2.844, 8.485, 9.837], [1.994, 0.681, 5.887], [9.397, 4.352, 7.54], [9.998, 6.432, 12.592], [10.242, 10.023, 10.939], [1.613, 8.818, 13.423], [10.688, 4.979, 12.825], [2.632, 6.707, 11.756], [5.011, 2.874, 6.252], [5.503, 6.865, 5.951], [4.252, 7.87, 5.959], [7.503, 7.246, 10.465], [0.423, 7.466, 13.572], [0.799, 0.457, 10.201], [9.069, 6.907, 8.265], [4.816, 9.271, 5.243], [9.588, 8.902, 9.972], [3.123, 3.973, 12.133], [5.96, 2.908, 11.588], [2.5, 8.381, 8.308], [2.096, 2.129, 6.643], [8.59, 2.023, 6.444], [3.312, 8.046, 11.316], [5.71, 4.23, 5.671], [5.738, 3.947, 8.935], [10.674, 4.103, 14.215], [9.43, 4.681, 15.102], [7.407, 0.509, 11.313], [0.321, 9.52, 12.358], [1.685, 7.072, 7.772], [0.053, 6.23, 6.034], [9.991, 10.393, 6.161], [1.025, 9.971, 6.386], [4.555, 2.204, 11.11], [6.66, 10.376, 8.622], [6.28, 5.552, 6.458], [3.852, 8.416, 7.426], [5.303, 1.534, 5.37], [3.381, 3.003, 6.218], [5.571, 2.79, 7.796], [1.128, 8.597, 5.558], [8.872, 0.673, 18.882], [5.718, 0.02, 5.817], [2.946, 6.941, 5.467], [10.328, 0.743, 16.74], [8.718, 9.865, 17.268], [7.139, 9.857, 20.724], [5.029, 6.158, 14.426], [1.602, 4.545, 14.918], [7.137, 4.61, 20.725], [7.36, 3.702, 16.653], [8.89, 4.284, 22.536], [8.889, 9.536, 22.537], [5.387, 5.724, 21.019], [1.848, 5.937, 18.84], [3.759, 0.861, 16.742], [10.483, 1.932, 18.396], [10.638, 9.858, 20.72], [1.896, 1.842, 22.484], [8.888, 10.973, 21.011], [1.861, 4.902, 16.935], [3.828, 2.011, 18.429], [9.028, 4.612, 17.224], [10.641, 1.884, 20.53], [5.39, 1.842, 22.483], [3.636, 4.611, 20.726], [10.526, 2.554, 13.93], [10.466, 8.634, 16.777], [5.39, 10.972, 21.012], [8.834, 3.199, 18.712], [1.886, 4.282, 22.544], [5.464, 0.622, 18.812], [5.413, 3.202, 18.566], [7.138, 7.134, 20.534], [3.638, 8.388, 22.115], [8.894, 5.903, 18.868], [3.638, 3.135, 22.111], [9.464, 7.367, 15.342], [10.639, 3.138, 22.112], [4.087, 8.732, 17.196], [4.332, 7.749, 15.334], [1.884, 9.535, 22.538], [1.888, 5.723, 21.018], [10.692, 7.431, 18.452], [8.932, 8.457, 18.75], [3.641, 1.888, 20.523], [1.878, 8.528, 18.537], [3.519, 7.243, 18.438], [5.384, 4.282, 22.539], [7.271, 7.196, 18.404], [5.488, 10.278, 16.742], [10.642, 4.607, 20.725], [8.881, 1.845, 22.481], [10.803, 3.566, 17.268], [1.894, 7.095, 22.487], [1.887, 10.974, 21.01], [5.372, 9.364, 15.004], [3.643, 7.138, 20.531], [3.637, 9.862, 20.729], [10.638, 7.134, 20.534], [8.89, 7.094, 22.489], [7.953, 6.517, 16.48], [7.072, 2.253, 18.307], [7.137, 1.885, 20.525], [5.39, 9.532, 22.537], [7.139, 8.386, 22.116], [3.334, 6.303, 16.651], [10.608, 6.184, 16.802], [10.639, 8.39, 22.113], [5.414, 6.464, 18.783], [7.242, 0.868, 16.73], [7.136, 3.137, 22.109], [8.89, 5.724, 21.016], [5.389, 7.091, 22.493], [8.636, 9.163, 15.236], [1.824, 0.969, 18.76], [2.666, 7.828, 14.391], [3.032, 5.547, 13.415], [1.865, 10.054, 16.868], [5.946, 4.0, 12.741], [6.816, 8.882, 17.494], [4.944, 7.849, 11.334], [2.911, 3.487, 17.598], [2.802, 9.206, 12.335], [6.95, 4.879, 14.498], [9.798, 0.498, 14.129]]}, "notes_on_the_results": {"known_limit": "Where our DFT code holds a lanthanide's 4f shell in the core, it uses pslibrary's PAW files with an added f projector. That projector was set by agreement with VASP, so a repeat in VASP isn't wholly independent. "}, "run_times": ["melt and quench of 2 cells with the learned potential PET-MAD, 64 runs (154 atoms): 1,974 to 5,751 s each on 4 vCPUs (AMD EPYC, Intel Xeon).", "r²SCAN relaxation in our DFT code, 128 runs (154 atoms): 101 to 719 s each on 16 vCPUs (AMD EPYC, Intel Xeon).", "HSE06 single point in our DFT code, 4 runs (154 atoms): 476 to 935 s each on 16 vCPUs (AMD EPYC, Intel Xeon)."]}